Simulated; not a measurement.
{"formula": "Rh2HfAl", "space_group": "I4/mmm", "property": "plasma frequency and Fermi velocity", "method": {"name": "r²SCAN", "program": "The DFT code and BoltzTraP2 26.3.1", "known_error": "In our tests on 28 metals, its plasma frequencies missed the measured ones by 13% in the median and were mostly too high, most of all in the magnets Fe and FeSn, at 1.7 and 2.6 times the measured."}, "notes": ["BoltzTraP2 interpolated the bands from 301 irreducible k-points. The sums over the Fermi surface are at 300 K, without spin–orbit coupling. The plasma frequency is Drude's, unscreened. All electrons are taken to have one mean free path λ, which isn't calculated. Correlations that make electrons heavier are left out."], "caution": "Some of these results are doubtful; see the notes after them.", "structure": {"cell": {"a": 4.259, "c": 6.759}, "sites": [["Rh", "4d", 0, 0.5, 0.25], ["Hf", "2a", 0, 0, 0], ["Al", "2b", 0, 0, 0.5]], "relaxed_in": "r²SCAN", "starting_structure": "a calculated one from the Open Quantum Materials Database"}, "values": {"plasma_frequency_eV": 4.82, "rms_fermi_velocity_1e5_m_per_s": 7.08, "resistivity_times_mean_free_path_1e-16_ohm_m2": 15.3, "lowest_plasma_frequency_eV": 2.05, "highest_plasma_frequency_eV": 7.83, "resistivity_times_mean_free_path_along_best_axis_1e-16_ohm_m2": 5.99, "resistivity_times_mean_free_path_along_worst_axis_1e-16_ohm_m2": 67.8}, "ground_state": {"method": "r²SCAN", "program": "dft", "energy_above_hull_meV_per_atom": 0, "magnetic_order": "none"}, "notes_on_the_results": {"notes": ["The plasma frequency is 2.05 eV in the ab plane and 7.83 along c, with a root mean square of 4.82. On their own k-mesh, these sums have 0.27 states per eV and atom at the Fermi level.", "The resistivity times λ is 67.8 × 10⁻¹⁶ Ω m² in the ab plane and 5.99 along c, with a harmonic mean of 15.3.", "Its free electrons move almost only along one direction. Such a metal often opens a gap by a Peierls distortion, which needs a larger cell or less symmetry than the relaxation allows."]}, "run_times": {"this_property": ["r²SCAN single point with band energies, 3 runs (4 atoms, 9×9×9 k-mesh): from 8 s (bands at 114 k-points) to 13 s (bands at 301 k-points) on 4 vCPUs (AMD EPYC), summing to 33 s.", "BoltzTraP2, band interpolation and Boltzmann transport, 2 runs (4 atoms, 4 bands): 9 s (301 irreducible k-points) and 11 s (114 irreducible k-points) on 4 vCPUs (AMD EPYC).", "Together these used 3.5 vCPU-minutes."]}}